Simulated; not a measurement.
{"formula": "La6P3TeS2", "space_group": "C2/m", "property": "electric field gradients and quadrupole couplings", "method": {"name": "r²SCAN+rVV10", "program": "dft", "known_error": "In our tests on 74 crystals, 83 quadrupole couplings of various elements lay typically 10% from the measured ones, and within 25% four times in five, though small ones can be far off."}, "notes": ["The gradients are for atoms at rest. Vzz is the tensor's principal value of largest size. A coupling is the size of eQVzz/h, for the isotope's tabulated quadrupole moment Q (Stone, IAEA, INDC(NDS)-0833, 2021). A site's number counts its element's sites in the structure's order.", "Spin–orbit coupling is left out, which can move the gradients at and beside Te. In our tests it moved some heavy elements' by next to nothing, and Bi's in Bi₂Se₃ by over half."], "caution": "Some of these results are doubtful; see the notes after them.", "structure": {"cell": {"a": 18.72, "b": 4.268, "c": 8.619, "beta": 103.73}, "sites": [["La", "4i", 0.1654, 0, 0.0867], ["La", "4i", 0.1746, 0, 0.5831], ["La", "4i", 0.4995, 0, 0.7712], ["P", "2a", 0, 0, 0], ["P", "4i", 0.3349, 0, 0.6686], ["Te", "2c", 0, 0, 0.5], ["S", "4i", 0.3314, 0, 0.1647]], "relaxed_in": "r²SCAN+rVV10", "starting_structure": "a calculated one from the Alexandria database"}, "values": {"sites": {"La1": {"Vzz_1e21_V_per_m2": 0.64, "asymmetry": 0.79, "Vzz_axis": "along c", "isotope": "139La", "quadrupole_coupling_size_MHz": 3.17, "highest_NQR_line_MHz": 0.635}, "La2": {"Vzz_1e21_V_per_m2": -3.38, "asymmetry": 0.08, "Vzz_axis": "along its bonds to P and Te", "isotope": "139La", "quadrupole_coupling_size_MHz": 16.8, "highest_NQR_line_MHz": 3.6}, "La3": {"Vzz_1e21_V_per_m2": 3.56, "asymmetry": 0.24, "Vzz_axis": "along its bonds to P and S", "isotope": "139La", "quadrupole_coupling_size_MHz": 17.7, "highest_NQR_line_MHz": 3.78}, "P1": {"Vzz_1e21_V_per_m2": 1.2, "asymmetry": 0.39}, "P2": {"Vzz_1e21_V_per_m2": -0.7, "asymmetry": 0.8}, "Te": {"Vzz_1e21_V_per_m2": -2.06, "asymmetry": 0.77}, "S": {"Vzz_1e21_V_per_m2": 0.29, "asymmetry": 0.66, "isotope": "33S", "quadrupole_coupling_size_MHz": 0.481, "highest_NQR_line_MHz": 0.257}}}, "ground_state": {"method": "r²SCAN+rVV10", "program": "dft", "energy_above_hull_meV_per_atom": 29, "magnetic_order": "none"}, "notes_on_the_results": {"notes": ["At La1, a coarser mesh of k-points changes the gradient by 7%.", "At P1, P2, Te and S, a coarser mesh of k-points may change the gradient by up to a quarter, or by 0.04 × 10²¹ V/m² where it is small.", "Where the asymmetry is near 1, Vzz's sign and axis say little."]}, "run_times": {"this_property": ["r²SCAN+rVV10 single point with electric field gradients, 2 runs (12 atoms): 20 s (288 k-points) and 26 s (600 k-points) on 16 vCPUs (AMD EPYC)."]}}